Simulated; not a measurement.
{"formula": "Nb14MoRu", "space_group": "Cmmm", "property": "optical response and colour of a metal", "method": {"name": "r²SCAN", "program": "dft", "known_error": "In our tests on 21 metals, its reflectance near 633 nm missed the measured one by 4 percentage points in the median, but by 19 to 28 in copper, TiN and AuAl₂, and in an earlier test by 38 in VN."}, "notes": ["The spectrum is that of independent particles, without local fields or spin–orbit coupling. The free electrons' damping isn't calculated, but taken as 0.1 eV. The transitions between bands are smeared by 0.1 eV, and their lifetimes, which would smooth peaks and dips, are left out.", "A reflectance is a flat surface's at normal incidence, and the colour is that of its mirror reflection in daylight. They and ε are means over polarisations. The film is free-standing and has that mean ε, and the sunlight is AM1.5G. The sphere is far smaller than the wavelength, and a value for a range is a mean over photon energy.", "The lowest plasmon is taken as the first energy at which ε₁ rises through zero with an ε₂ under 2, or under 5 if that zero is sharp. The strongest peak of energy loss can lie far higher. Over 8 eV ε₁ often grazes zero, so the plasmon can be many eV wide, and another zero could have counted. Its energy hasn't been tested against measurement."], "structure": {"cell": {"a": 6.518, "b": 9.267, "c": 9.284}, "sites": [["Nb", "2a", 0, 0, 0], ["Nb", "2b", 0.5, 0, 0], ["Nb", "4e", 0.25, 0.25, 0], ["Nb", "4f", 0.25, 0.25, 0.5], ["Nb", "8n", 0, 0.2499, 0.2502], ["Nb", "8o", 0.2504, 0, 0.2618], ["Mo", "2c", 0.5, 0, 0.5], ["Ru", "2d", 0, 0, 0.5]], "relaxed_in": "r²SCAN", "starting_structure": "a calculated one from the Alexandria database"}, "values": {"unscreened_plasma_energy_of_free_electrons_eV": 6.1, "least_unscreened_plasma_energy_over_polarisations_eV": 5.09, "polarisation_of_plasmon_and_onset": "along a", "lowest_plasmon_eV": 10.75, "interband_onset_eV": null, "reflectance_percent": {"450 nm": 58, "550 nm": 61, "633 nm": 62, "650 nm": 62}, "permittivity_at_633_nm": {"ε1": -5.6, "ε2": 26}, "interband_ε2": {"0.5 eV": 110, "0.75 eV": 52, "1 eV": 32, "1.25 eV": 29, "1.5 eV": 27, "2 eV": 26, "3 eV": 20, "5 eV": 19}, "plasmonic_quality_−ε1/ε2_at_633_nm": 0.21, "colour_CIELAB": {"L*": 82, "a*": 0, "b*": 3, "C*": 3}, "sunlight_absorbed_by_an_opaque_piece_percent": 31, "daylight_through_a_10_nm_film_percent": 17, "width_of_hyperbolic_range_eV": 0.0, "absorption_of_a_small_sphere_in_water_um2_per_um3": {"400 to 700 nm": 12, "700 to 1350 nm": 3.8}, "mean_interband_ε2_from_800_to_2500_nm": 43}, "ground_state": {"method": "r²SCAN", "program": "dft", "energy_above_hull_meV_per_atom": 5, "magnetic_order": "none"}, "notes_on_the_results": {"notes": ["The free electrons' plasma energy is 6.10 eV (7.2 along a, 5.9 along b and 5.1 along c). The plasmon is given for light polarised along a, where the crystal conducts best. With the transitions between bands, the lowest plasmon lies at 10.75 eV, where that polarisation's ε₁ rises through zero and ε₂, with the free electrons' part, is 0.85.", "Up to 8 eV, the mean ε₂ of the transitions between bands has a local peak of 21 at 4.7 eV. For light polarised along a, the ε₂ of the transitions between bands is already over 1 at 0.3 eV, the lowest energy that is looked at, so no onset is given. A clear window, in which it stays under 1 just above the plasmon, is looked for only where the plasmon lies under 5 eV.", "The absorption of a small sphere of it in water has no strong, clear peak between 0.5 and 5 eV, but rises to 25 μm² per μm³ by 5 eV. The sphere's plasmon needs ε₁ near −3.5 and a small ε₂.", "From 3.78 eV to 4.45 eV, ε₁ is negative for one polarisation and positive for another. But to count as hyperbolic it has to be larger in size than ε₂ in both, and no such range is 0.05 eV wide. Within that stretch it comes nearest at 4.10 eV, where ε is −0.68 + 16i along a, 0.75 + 17i along b and 0.44 + 17i along c."]}, "run_times": {"this_property": ["r²SCAN single point with independent-particle optics (16 atoms, 240 k-points, 120-point k-mesh for the optics, 274 bands, k·p interpolation between the k-points): 74 s on 16 vCPUs (AMD EPYC)."]}}